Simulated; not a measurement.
{"formula": "NaIrTl2H6", "space_group": "P-3m1", "property": "refractive index and optical absorption", "method": {"name": "r²SCAN by independent particles, moved to HSE06's gap, without excitons, local fields, phonons or spin–orbit coupling", "program": "dft", "known_error": "In our tests on 54 crystals with direct gaps over 1.2 eV, it missed the refractive index measured below the gap by 3% on average, while Abbe numbers were about a quarter too high, and absorption near the edge was often only half the measured."}, "notes": ["If p, d or f levels of Ir and Tl form a band edge, spin–orbit coupling mixes them, which can brighten a weak or forbidden transition, though not one that parity forbids.", "If this gap lies between the filled and the empty d levels of Ir, excitations within that shell can absorb light far below it.", "The onsets share the error of HSE06's gap. In our tests on nine compounds of Pd, Pt or Ir without moments, none an oxide, fluoride or chloride, HSE06 missed the measured gap by 0.3 eV on average, either way.", "Coordinates of k are in the reciprocal axes of the conventional cell.", "The remaining notes are on the crystal's structure and ground state.", "The gap in r²SCAN is typically 20 to 30% too narrow, by our tests."], "caution": "Some of these results are doubtful; see the notes after them.", "structure": {"cell": {"a": 5.419, "c": 5.755}, "sites": [["Na", "1a", 0, 0, 0], ["Ir", "1b", 0, 0, 0.5], ["Tl", "2d", "1/3", "2/3", 0.2756], ["H", "6i", 0.1478, 0.8522, 0.6627]], "relaxed_in": "r²SCAN", "starting_structure": "a calculated one from the Alexandria database"}, "values": {"refractive_index_at_long_wavelengths": 2.3, "electronic_permittivity": 5.28, "refractive_index_at_589_nm": 2.44, "refractive_index_at_589_nm_by_polarisation": {"across c": 2.49, "along c": 2.32}, "birefringence_at_long_wavelengths": 0.162, "birefringence_at_589_nm": 0.178, "abbe_number": 12, "onset_of_direct_absorption_at_1_per_μm_eV": 3.17, "onset_above_band_gap_eV": 0.39, "onset_of_direct_absorption_at_10_per_μm_eV": 3.39, "direct_absorption_at_589_nm_per_μm": 0, "efficiency_of_an_ideal_solar_cell_0.5_μm_thick_by_direct_absorption_percent": 2.5}, "ground_state": {"method": "r²SCAN", "program": "dft", "energy_above_hull_meV_per_atom": 52, "magnetic_order": "none"}, "notes_on_the_results": {"notes": ["Every transition is moved up by 0.53 eV, which makes the least direct gap 3.17 eV, as in HSE06. The band gap in HSE06 is 2.78 eV, and without phonons nothing is absorbed between the two.", "The transition across r²SCAN's least direct gap, at a point near k = (0, 0.41, 0.35), is weak: its Kane energy 2|p|²/m is 0.24 eV, as a mean over polarisations (0.34 across c and 0.03 along c). The first transition at that point whose mean Kane energy is 1 eV or more lies 1.62 eV higher.", "The polarisations' onsets lie close together: their spread, from where one reaches 1 per μm to where all do, is 0.02 eV.", "Up to 10 eV, the mean ε₂, smoothed by 0.1 eV, has peaks of 2.3 at 3.6 eV, 9.7 at 5.0 eV, 8.4 at 6.4 eV and 5.6 at 7.9 eV.", "Sunlight (AM1.5G) offers 3.2 mA/cm² above the band gap of 2.78 eV, of which a film 500 nm thick on a mirror, with no reflection at its front, absorbs 1.1 by direct transitions. With only the radiative loss of a perfect absorber with that gap, a film's efficiency would be 2.5%. With so indirect a gap a real film also absorbs with a phonon's help, as silicon does, and could be far more efficient.", "Spin–orbit coupling, which is left out, narrows the least direct gap by 0.06 eV, and may move the onsets by as much."]}, "run_times": {"this_property": ["HSE06 single point with band energies (10 atoms, 72 k-points, bands at 2 k-points): 11 s on 16 vCPUs (Intel Xeon).", "r²SCAN single point with independent-particle optics (10 atoms, 5×5×5 k-mesh, 66 bands, k·p interpolation between the k-points): 52 s on 4 vCPUs (Intel Xeon).", "r²SCAN single point with independent-particle optics (10 atoms, 5×5×5 k-mesh, 1 k-point for the optics, 22 empty bands): 10 s on 4 vCPUs (Intel Xeon).", "Together these used 7.1 vCPU-minutes."]}}